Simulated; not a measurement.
{"formula": "MgTiO3", "space_group": "R3c", "property": "Seebeck coefficient against doping and temperature", "of": {"carriers": "electrons"}, "method": {"name": "Boltzmann equation at a constant relaxation time, on HSE06's bands with spin–orbit coupling, as our own script fitted them to its levels and r²SCAN's", "program": "The DFT code and BoltzTraP2 26.3.1"}, "notes": ["BoltzTraP2 interpolated the bands from 207 k-points that symmetry leaves distinct, and misses further points near the edges by about 2 meV.", "Each mass is that of one parabolic band with as many electrons and the same conductivity or Seebeck coefficient.", "The values without an axis are for grains of all orientations side by side.", "While one sign of carrier conducts, the coefficient depends on how the relaxation time changes with energy, and not on its length. The second set of values has scattering in proportion to the density of states, which in doped crystals missed measurements by more, nearly always falling short, and sometimes had the wrong sign.", "Doping only moves the Fermi level in the static crystal's bands, which is crude at 10²¹ per cm³. Phonon drag and polarons are left out, and whether the crystal can be so doped or so heated isn't calculated.", "The remaining notes are on the crystal's structure and ground state.", "In a wide-gap oxide of Ti, V, Nb, Ta, Mo or W, the gap in r²SCAN is typically 0 to 15% below the measured edge of absorption, by our tests."], "caution": "Some of these results are doubtful; see the notes after them.", "values": {"net_doping_per_cm3": [1e+18, 1e+19, 1e+20, 1e+21], "seebeck_coefficient_microvolt_per_K": {"300 K": [-767, -569, -372, -182], "600 K": [-841, -642, -444, -248], "900 K": [-874, -676, -477, -279]}, "seebeck_coefficient_with_scattering_by_density_of_states_microvolt_per_K": {"300 K": [-699, -501, -306, -134], "600 K": [-802, -604, -407, -215], "900 K": [-851, -653, -455, -259]}, "seebeck_coefficient_by_axis_microvolt_per_K": {"a": {"300 K": [-770, -571, -374, -185], "600 K": [-841, -642, -444, -248], "900 K": [-872, -673, -475, -277]}, "c": {"300 K": [-764, -566, -368, -177], "600 K": [-841, -642, -444, -249], "900 K": [-877, -679, -481, -283]}}, "conductivity_over_relaxation_time_1e18_per_ohm_m_s": {"300 K": [0.012, 0.12, 1.2, 11], "600 K": [0.0089, 0.089, 0.89, 8.5], "900 K": [0.0072, 0.072, 0.72, 6.9]}, "conductivity_over_relaxation_time_by_axis_1e18_per_ohm_m_s": {"a": {"300 K": [0.011, 0.11, 1.1, 11], "600 K": [0.0086, 0.086, 0.85, 8.2], "900 K": [0.0069, 0.069, 0.68, 6.6]}, "c": {"300 K": [0.013, 0.13, 1.3, 12], "600 K": [0.0097, 0.097, 0.97, 9.2], "900 K": [0.0079, 0.079, 0.79, 7.6]}}, "fermi_level_above_the_conduction_band_bottom_eV": {"300 K": [-0.17, -0.11, -0.05, 0.02], "600 K": [-0.4, -0.28, -0.16, -0.03], "900 K": [-0.64, -0.46, -0.28, -0.1]}, "conductivity_mass_in_electron_masses": {"300 K": [2.3, 2.3, 2.3, 2.5], "600 K": [3.1, 3.2, 3.2, 3.3], "900 K": [3.9, 3.9, 3.9, 4.1]}, "seebeck_mass_in_electron_masses": {"300 K": [8.3, 8.4, 8.3, 8.2], "600 K": [7.4, 7.4, 7.3, 7.2], "900 K": [6.3, 6.3, 6.3, 6.2]}, "highest_power_factor_over_relaxation_time_1e10_W_per_m_K2_s": {"300 K": 37, "600 K": 52, "900 K": 54}, "doping_at_that_power_factor_per_cm3": {"300 K": 1e+21, "600 K": 1e+21, "900 K": 1e+21}, "seebeck_coefficient_at_that_power_factor_microvolt_per_K": {"300 K": -182, "600 K": -248, "900 K": -279}, "gap_of_these_bands_eV": 5.09}, "structure": {"cell": {"a": 5.069, "c": 13.74}, "sites": [["Mg", "6a", 0, 0, 0], ["Ti", "6a", 0, 0, 0.2141], ["O", "18b", 0.0426, 0.3465, 0.2735]], "relaxed_in": "r²SCAN", "starting_structure": "a calculated one from the Materials Cloud three-dimensional crystals database, as copied in the data set Massive Atomic Diversity"}, "ground_state": {"method": "r²SCAN", "program": "dft", "energy_above_hull_meV_per_atom": 21, "magnetic_order": "none"}, "notes_on_the_results": {"notes": ["The bands are r²SCAN's, corrected by a fit to HSE06's own levels at 50 k-points. Near the edges the fit misses a point that is left out of it by about 3 meV, on average.", "The bands have a gap of 5.09 eV, against a gap of 3.88 eV in r²SCAN with spin–orbit coupling.", "Within 0.3 eV of their bottom, the conduction bands have minima at a point near k = (0.33, 0.33, 0) (6 valleys, with one spin) and at a point near k = (0.33, 0.32, 0.01) (6 valleys, with one spin, 0.02 eV higher). Here k is in the reciprocal axes of the conventional cell. Valleys with a barrier of under 15 meV between them count as one. Where the coupling parts the spins, a valley that is named for a point may lie beside it.", "The highest power factor is sought among the dopings of 10¹⁷ to 10²¹ per cm³ that give the coefficient the carriers' own sign, and leave the Fermi level within 0.5 eV of the gap. At 300, 600 and 900 K it is still rising at one of those limits.", "The remaining notes are on the crystal's structure and ground state.", "The crystal lies 21 meV per atom above another structure of this formula, a measured one (COD 9003758) in space group R-3."], "on_the_method": {"known_error": "In our only tests with gaps over 1 eV in r²SCAN, on three oxides and TiCoSb, whose gaps reach 2.2 eV, it fell short of all 14 measured coefficients, typically by a third."}}, "run_times": {"this_property": ["r²SCAN+SOC single point with band energies, 3 runs (10 atoms, 108 k-points): from 10 s (bands at 49 k-points) to 13 s (bands at 90 k-points) on 16 vCPUs (AMD EPYC), summing to 35 s.", "r²SCAN+SOC single point with band energies, 2 runs (10 atoms, 108 k-points): 15 s (bands at 10 k-points) and 16 s (bands at 18 k-points) on 4 vCPUs (AMD EPYC).", "Gaussian-process model of a hybrid's correction to the bands, 3 runs: 2 to 3 s each on 4 vCPUs (AMD EPYC), summing to 7 s.", "HSE06+SOC single point with band energies, 2 runs (10 atoms, 50 k-points, light settings): 74 s (bands at 22 k-points) and 79 s (bands at 18 k-points) on 16 vCPUs (AMD EPYC).", "BoltzTraP2, band interpolation and Boltzmann transport (10 atoms, 28 bands, 207 irreducible k-points): 17 s on 4 vCPUs (AMD EPYC).", "BoltzTraP2, band interpolation and search for valleys (10 atoms, 28 bands, 207 irreducible k-points): 4 s on 4 vCPUs (AMD EPYC).", "Together these used 54 vCPU-minutes."]}}